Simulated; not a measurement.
{"defect": "a vacancy of Si", "place": "7.4 Å into the Si₀.₅Ge₀.₅ from interface 1, the upper (001) face of Si₀.₅Ge₀.₅ under SiO₂", "stack": "HfO₂/SiO₂ on Si₀.₅Ge₀.₅(001)", "series": ["the vacancy at site 52 in a stack of HfO₂/SiO₂ on Si(001), and in stacks of the same bonding, by the channel's share of Ge"], "model": "The clean cell has 289 atoms and is 10.9 × 10.9 Å in the plane. It repeats 16 Å of Si₀.₅Ge₀.₅, 6 Å of amorphous SiO₂, 10 Å of amorphous HfO₂ and 6 Å of amorphous SiO₂, with no vacuum. The cell is a periodic stack of 16 Å of Si₀.₅Ge₀.₅(001), at Si's r²SCAN lattice in the plane, and 10 Å of amorphous HfO₂, of about 9.5 g/cm³, with 6 Å of amorphous SiO₂ between them on each side. The alloy is ordered, and its outermost plane on each face is all Si. The channel's two faces have 24 Si–O and 4 Si–H bonds, and 2 Si–Si between their own atoms. The film has just enough oxygen to close every shell. The learned potentials NEP89 and PET-MAD melted the film and cooled it over about 160 ps, with restraints that kept the faces' chosen bonds, the layers and a small dipole, and kept it from crystallising. It was chosen from several such quenches for a clean gap and a weak field in the channel, in r²SCAN, as HfO₂/SiO₂ on Si(001), whose elements were then changed. r²SCAN made and undid 12 defects in it, to let it settle, and relaxed its atoms and its period. A real interface has many local structures, and this is only one model.", "method": "Plane-wave PAW DFT in our DFT code, with waves that fade out about a cutoff of 510 eV and end at 561, the one k-point (¼, ¼, ¼) and 0.01 eV of Gaussian smearing. The meta-GGA r²SCAN and the screened hybrid HSE06 each relaxed all the atoms, at a fixed lattice. The learned potential PET-MAD, which knows no charge, relaxed 62 starts near this site and proposed 16 forms. Rough neutral single points, and then the relaxed states' orbitals, suggested which charges could be stable with the Fermi level between about -0.2 and 1.1 eV on HSE06's scale below. No charge past ±4 was tried, nor past ±2 in a cell that differs from the clean one only by an O atom or an added H. r²SCAN relaxed the likeliest forms, and some that were built by rule, with the charge +4, +3, +2, +1, 0, −1, −2, −3 or −4. In each charge that it held, it also relaxed any new form among the lowest two that another learned potential found from those forms and 32 or more distortions. That search had two rounds, whose starts and forms are counted together, repeats included. The second had more and other distortions, and handed up to twice as many forms to r²SCAN. HSE06 relaxed the lowest of them and further starts, with the charge +2, +1, 0, −1 or −2. Each charge's lowest state was then solved again, in every functional, with a free spin and a search for lower electronic states. A charge counts only if it stays at the defect. Its periodic images are removed by this study's own solution of Komsa and Pasquarello's model, with a Gaussian charge and a fitted dipole between layers of calculated permittivity, lined up at the far atoms. As a check, HSE06 relaxed each state again in a cell of twice the area, without that search. A layer's band edges are calculated apart, in the same functional on a k-mesh, and lined up by the potential at its inner atoms. They are the bulk material's, and lack a thin layer's confinement, though a monolayer's are those of the lone sheet. A crystal's have r²SCAN's shift from spin–orbit coupling, which nothing else has, and a glass's lie in the tails of its bands. No energy has vibrations or temperature.", "known_errors": "Against 10 measured levels of dangling bonds at Si and SiC under SiO₂, HSE06 was 0.58 eV off on average (28% of the gap). That failed our check, as it did no better between like cases than predicting no change. On Si its +1/0 levels were on average 0.31 eV too low (28%), and its 0/−1 levels 0.13 eV too high (12%). On SiC those of a C adatom over a second-layer C, which may not be the measured centre, were 2.01 eV too high (62%). Against 46 measured levels of main-group defects in bulk crystals, placed in the middle of such stacks' channels, HSE06 gave a value for 43, and was 0.13 eV off on average (7% of the gap). That missed our marks, but beat predicting no change between like cases. Against 24 measured levels of transition metals placed likewise, HSE06 was 0.18 eV off on average (13% of the gap). That passed our check. Against 9 measured levels in insulators, which are less surely assigned, HSE06 gave a value for 7, and was 0.54 eV off on average (8% of the insulator's calculated gap), mostly too low. That missed our marks, but beat predicting no change between like cases. Against 36 measured valence offsets at insulators, HSE06 was 0.73 eV off on average (36% of their size), mostly too low. That missed our marks, but beat predicting no change between like cases. HSE06's isotropic hyperfine couplings were a median of 22% from 9 measured ones. That missed our marks, but beat predicting no change between like cases. This stack's HSE06 barrier for holes from amorphous HfO₂ into amorphous SiO₂, as a mean over its interfaces, is 0.54 eV (53%) under the median of 2 laboratories' measurements. This stack's HSE06 barrier for electrons from Si₀.₅Ge₀.₅ into amorphous SiO₂, as a mean over its interfaces, is 0.75 eV (24%) under one laboratory's measurement. A 4×4 k-mesh moved r²SCAN's formation energies of seven defects by up to 0.03 eV (about 1%) in a stack on Si that is 12 Å wide, and a Si vacancy's by 0.18 eV (about 5%) in one of 11 Å. The search for forms had one round unless the method says two, and it can miss a lower one, above all in a glass. After one round, a harder search put some charge over 0.1 eV lower in r²SCAN in 18 of 70 random defects, by 0.55 eV on average (19% of those formation energies) and up to 1.3. After two, a third round did so in 8 of 50 others, by 0.47 eV on average (23% of those formation energies) and up to 1.0. A state with fewer than two unpaired electrons had our DFT code's light search for lower electronic states, and its standard one lowered none of 180 such states. In 139 defects, VASP's r²SCAN levels on the same structures differed by 0.02 eV on average (0.8% of the first layer's HSE06 gap).", "notes": ["In HSE06's charge +1 and −2 every held start rebonded, so that the defect left the site at which it was made, or spread into the glass. A level to a charge that stayed includes that rearrangement, which needn't be undone when the carrier returns.", "In r²SCAN charge 0 lies 0.61 eV lower, by its relaxation alone, once the defect has moved to a site nearby, which isn't counted here.", "In r²SCAN charge −1 lies 1.11 eV lower, by its relaxation alone, once the defect has moved to a site nearby, which isn't counted here.", "In HSE06's charge +1 the defect's rebonding has left Si74 short of a bond, about 6 Å away and 3.6 Å into the Si₀.₅Ge₀.₅ from interface 1, the upper (001) face of Si₀.₅Ge₀.₅ under SiO₂. In HSE06's charge +1 the defect's rebonding has left Ge79 short of a bond, about 5 Å away and 3.2 Å into the Si₀.₅Ge₀.₅ from interface 1, the upper (001) face of Si₀.₅Ge₀.₅ under SiO₂. In HSE06's charge −2 the defect's rebonding has left Ge50 short of a bond, about 5 Å away and 7.3 Å into the Si₀.₅Ge₀.₅ from interface 1, the upper (001) face of Si₀.₅Ge₀.₅ under SiO₂. In HSE06's charge −2 the defect's rebonding has left Ge69 short of a bond, about 6 Å away and 4.6 Å into the Si₀.₅Ge₀.₅ from interface 1, the upper (001) face of Si₀.₅Ge₀.₅ under SiO₂. A carrier on such an atom counts as staying at the defect, but the place given and the model of the images don't follow it there. ", "A cell of twice the area moves HSE06's energy of charge +1 by +0.25 eV and −1 by +0.17 eV, so the values aren't converged to better than that.", "At a level outside the gap of Si₀.₅Ge₀.₅, one of the two charges would in time give its carrier to those bands. It stays at the defect here, since this thin cell's gap is wider or its own atoms hold it."], "conventions": "Edges, levels and orbitals count from each functional's own valence edge of Si₀.₅Ge₀.₅, where that layer comes nearest to the defect. A formation energy has the Fermi level there, and exchanges atoms with Si. A solid element has its r²SCAN structure, a dense k-mesh, and no spin unless it's Cr, Mn, Fe, Co or Ni. Atoms keep their numbers in the clean stack. The near atoms' places count from the defect's centre, with z across the layers. Each is at its periodic image nearest that, so a bond may cross the cell's edge. An IAO charge is an atom's charge in our DFT code's intrinsic atomic orbitals. A distortion includes any shift of whole layers against each other, which so small a cell can exaggerate.", "the_site_in_the_clean_stack_in_HSE06": {"atoms": [{"atom": "Si52", "bonds_angstrom": ["Si 2.352", "Si 2.353", "Si 2.362", "Si 2.373"], "bond_angles_degrees": [107.2, 108.1, 109.1, 110.0, 110.8, 111.6], "iao_charge": 0.0}], "distances_between_its_neighbours_angstrom": [3.8, 3.83, 3.85, 3.86, 3.88, 3.92]}, "band_edges_eV": {"HSE06": {"Si₀.₅Ge₀.₅": {"valence": 0.0, "conduction": 0.74}, "amorphous SiO₂": {"valence": -4.51, "conduction": 2.96}, "amorphous HfO₂": {"valence": -3.73, "conduction": 1.82}}, "HISS": {"Si₀.₅Ge₀.₅": {"valence": 0.0, "conduction": 0.98}, "amorphous SiO₂": {"valence": -5.04, "conduction": 3.5}, "amorphous HfO₂": {"valence": -4.2, "conduction": 2.16}}, "TASK": {"Si₀.₅Ge₀.₅": {"valence": 0.0, "conduction": 0.72}, "amorphous SiO₂": {"valence": -4.29, "conduction": 4.21}, "amorphous HfO₂": {"valence": -3.45, "conduction": 1.86}}, "r²SCAN": {"Si₀.₅Ge₀.₅": {"valence": 0.0, "conduction": 0.42}, "amorphous SiO₂": {"valence": -3.88, "conduction": 2.48}, "amorphous HfO₂": {"valence": -3.17, "conduction": 1.28}}, "G₀W₀ from HSE06, in the bulk crystal, on HSE06's scale, with no like correction to the defect's levels": {"known_error": "G₀W₀'s edges aren't shown to be better than the hybrids'. It has no vertex terms or vibrations, its gap of Si is 1.41 eV, or 26% over the 1.12 measured at room temperature, and a start from r²SCAN made seven crystals' gaps 6 to 15% narrower.", "Si₀.₅Ge₀.₅": {"valence": -0.55, "conduction": 0.43}}}, "lowest held charges as the Fermi level rises through the gap of Si₀.₅Ge₀.₅": {"HSE06": ["+1", "−2"], "HISS": ["+1", "−2"], "TASK": ["+1", "−2"], "r²SCAN": ["+1", "−2"]}, "charge_transition_levels": [{"charges": "+1/0", "eV": {"HSE06": 1.03, "HISS": 1.14, "TASK": 0.99, "r²SCAN": 0.86}, "against Si₀.₅Ge₀.₅": {"over the conduction edge": ["HSE06", "HISS", "TASK", "r²SCAN"]}, "in_HSE06": {"both_charges_can_be_the_lowest": false, "mass_weighted_distortion_angstrom_root_u": 25.4, "note": "The two charges differ in their bonds, so the distortion and any relaxation energy include that rebonding, which may have a barrier.", "from the edges of Si₀.₅Ge₀.₅, eV": {"over_valence": 1.03, "under_conduction": -0.3}, "from the edges of amorphous SiO₂, eV": {"over_valence": 5.55, "under_conduction": 1.93}, "from the edges of amorphous HfO₂, eV": {"over_valence": 4.76, "under_conduction": 0.79}, "at the fixed atoms of charge +1": {"vertical_level_eV": 0.07}, "eV in a cell of twice the area": 0.79}}, {"charges": "+1/−2", "eV": {"HSE06": 0.19, "HISS": 0.41, "TASK": 0.17, "r²SCAN": 0.0}, "against Si₀.₅Ge₀.₅": {"in the gap": ["HSE06", "HISS", "TASK", "r²SCAN"]}, "in_HSE06": {"both_charges_can_be_the_lowest": true, "mass_weighted_distortion_angstrom_root_u": 11.0, "note": "The two charges differ in their bonds, so the distortion and any relaxation energy include that rebonding, which may have a barrier.", "from the edges of Si₀.₅Ge₀.₅, eV": {"over_valence": 0.19}, "from the edges of amorphous SiO₂, eV": {"over_valence": 4.71, "under_conduction": 2.77}, "from the edges of amorphous HfO₂, eV": {"over_valence": 3.92, "under_conduction": 1.63}, "eV in a cell of twice the area": 0.16}}, {"charges": "0/−1", "eV": {"HSE06": 0.12, "HISS": 0.32, "TASK": 0.08, "r²SCAN": -0.06}, "against Si₀.₅Ge₀.₅": {"in the gap": ["HSE06", "HISS", "TASK"], "under the valence edge": ["r²SCAN"]}, "in_HSE06": {"both_charges_can_be_the_lowest": false, "mass_weighted_distortion_angstrom_root_u": 2.8, "from the edges of Si₀.₅Ge₀.₅, eV": {"over_valence": 0.12, "under_conduction": 0.62}, "from the edges of amorphous SiO₂, eV": {"over_valence": 4.63, "under_conduction": 2.84}, "from the edges of amorphous HfO₂, eV": {"over_valence": 3.85, "under_conduction": 1.7}, "at the fixed atoms of charge 0": {"vertical_level_eV": 0.31, "relaxation_energy_eV": 0.18}, "at the fixed atoms of charge −1": {"vertical_level_eV": -0.06, "relaxation_energy_eV": 0.18}, "eV in a cell of twice the area": 0.29}}, {"charges": "−1/−2", "eV": {"HSE06": -0.57, "HISS": -0.24, "TASK": -0.55, "r²SCAN": -0.79}, "against Si₀.₅Ge₀.₅": {"under the valence edge": ["HSE06", "HISS", "TASK", "r²SCAN"]}, "in_HSE06": {"both_charges_can_be_the_lowest": false, "mass_weighted_distortion_angstrom_root_u": 27.5, "note": "The two charges differ in their bonds, so the distortion and any relaxation energy include that rebonding, which may have a barrier.", "from the edges of Si₀.₅Ge₀.₅, eV": {"over_valence": -0.57, "under_conduction": 1.31}, "from the edges of amorphous SiO₂, eV": {"over_valence": 3.94, "under_conduction": 3.54}, "from the edges of amorphous HfO₂, eV": {"over_valence": 3.16, "under_conduction": 2.4}, "eV in a cell of twice the area": -0.61}}], "charge_states": [{"charge": "+1", "formation_energy_eV": {"HSE06": 2.78, "HISS": 3.32, "r²SCAN": 2.76}, "in_HSE06": {"net_spin_moment_mu_B": 1, "atoms": [{"atom": "Si44", "bonds_angstrom": {"Si60": 2.352, "Ge49": 2.36, "Ge34": 2.369, "Ge35": 2.375}, "bond_angles_degrees": [105.8, 107.7, 109.6, 110.1, 111.6, 111.7], "iao_charge": 0.07, "iao_charge_in_the_clean_stack": 0.07}, {"atom": "Si60", "bonds_angstrom": {"Si47": 2.346, "Si44": 2.352, "Si63": 2.357, "Ge68": 2.397}, "bond_angles_degrees": [105.4, 106.9, 109.3, 111.4, 111.7, 111.9], "iao_charge": 0.03, "iao_charge_in_the_clean_stack": 0.07}, {"atom": "Si63", "bonds_angstrom": {"Si66": 2.35, "Si60": 2.357, "Ge53": 2.377, "Ge71": 2.379}, "bond_angles_degrees": [106.6, 108.2, 108.3, 110.1, 110.8, 112.8], "iao_charge": 0.05, "iao_charge_in_the_clean_stack": 0.04}, {"atom": "Si47", "bonds_angstrom": {"Si60": 2.346, "Si36": 2.374, "Ge39": 2.398, "Ge55": 2.402}, "bond_angles_degrees": [103.8, 108.7, 110.0, 111.1, 111.5, 111.7], "iao_charge": 0.05, "iao_charge_in_the_clean_stack": 0.05}, {"atom": "Ge68", "bonds_angstrom": {"Si60": 2.397, "Ge51": 2.433, "Ge67": 2.441}, "bond_angles_degrees": [106.8, 107.0, 108.0], "iao_charge": -0.05, "iao_charge_in_the_clean_stack": -0.05}, {"atom": "Ge51", "bonds_angstrom": {"Si42": 2.37, "Si57": 2.378, "Ge43": 2.41, "Ge68": 2.433}, "bond_angles_degrees": [105.7, 108.6, 109.2, 110.0, 110.9, 112.4], "iao_charge": -0.04, "iao_charge_in_the_clean_stack": -0.07}, {"atom": "Ge67", "bonds_angstrom": {"Si76": 2.373, "Si75": 2.374, "Ge59": 2.436, "Ge68": 2.441}, "bond_angles_degrees": [107.9, 108.6, 109.1, 110.0, 110.4, 110.8], "iao_charge": -0.03, "iao_charge_in_the_clean_stack": -0.06}, {"atom": "Ge61", "bonds_angstrom": {"Ge69": 2.515, "Ge50": 2.575, "Ge55": 2.636}, "bond_angles_degrees": [89.2, 95.8, 98.0], "iao_charge": -0.07, "iao_charge_in_the_clean_stack": 0.0}], "distances_across_the_defect_angstrom": {"Si60–Si47": 2.35, "Si44–Si60": 2.35, "Si60–Si63": 2.36, "Si44–Si47": 3.83, "Si44–Si63": 3.89, "Si63–Si47": 3.89}, "new_bonds_angstrom": {"Si44–Si60": 2.35, "Si47–Si60": 2.35, "Ge51–Ge68": 2.43, "Si60–Si63": 2.36, "Ge67–Ge68": 2.44}, "broken_bonds_angstrom": {"Ge51–Si60": 3.91, "Si60–Ge67": 3.89, "Ge61–Ge68": 3.25, "Ge68–Si74": 3.65, "Ge68–Ge79": 3.92}, "largest_move_of_a_host_atom_angstrom": {"within 5 Å": 2.37, "beyond": 0.35}, "hirshfeld_spins": {"Ge68": 0.38}, "hyperfine_couplings_MHz": [{"atom": "Ge68", "isotope": "Ge-73", "isotropic": -148.9, "principal_values": [-188.5, -129.4, -128.8]}, {"atom": "Ge69", "isotope": "Ge-73", "isotropic": -43.7, "principal_values": [-49.8, -40.8, -40.7]}, {"atom": "Si44", "isotope": "Si-29", "isotropic": -27.8, "principal_values": [-36.6, -24.0, -22.8]}, {"atom": "Ge59", "isotope": "Ge-73", "isotropic": -21.2, "principal_values": [-25.3, -19.2, -18.9]}], "localised_orbitals": [{"eV": 0.05, "spin": "down", "filling": 0.0, "share_on_the_near_atoms": 0.63, "largest_shares": {"Ge68": 0.22, "Ge79": 0.09, "Ge61": 0.05, "Ge51": 0.04}}, {"eV": 0.12, "spin": "up", "filling": 0.0, "share_on_the_near_atoms": 0.52, "largest_shares": {"Ge79": 0.22, "Ge50": 0.07, "Ge61": 0.07, "Ge84": 0.04}}, {"eV": 0.19, "spin": "down", "filling": 0.0, "share_on_the_near_atoms": 0.54, "largest_shares": {"Ge79": 0.16, "Ge68": 0.09, "Ge61": 0.06, "Ge50": 0.05}}], "included_correction_for_periodic_images_eV": -0.12, "near_atoms_angstrom": {"Si60": [-0.01, -0.03, 0.0], "Si47": [1.3, 1.36, -1.36], "Si63": [1.31, -1.38, 1.41], "Si44": [-1.42, -1.34, -1.36], "Ge68": [-1.26, 1.45, 1.41], "Ge55": [2.52, 2.7, 0.21], "Ge53": [2.7, -2.75, 0.04], "Ge71": [2.72, -0.01, 2.76], "Ge39": [2.76, 0.03, -2.72], "Si36": [-0.05, 2.71, -2.78], "Ge49": [-2.77, -2.72, 0.0], "Ge51": [-2.75, 2.75, 0.01], "Ge67": [-2.66, 0.06, 2.84], "Ge34": [-0.14, -2.81, -2.7], "Ge35": [-2.73, 0.0, -2.81], "Si66": [0.04, -2.69, 2.88], "Ge61": [0.94, 3.77, 2.02], "Si58": [-1.34, -3.99, 1.43], "Si42": [-1.35, 4.08, -1.36], "Ge43": [-4.12, 1.31, -1.36], "Ge59": [-4.11, -1.38, 1.51], "Si76": [-1.26, -1.27, 4.23], "Ge50": [-0.04, 5.32, 0.21], "Si57": [-4.18, 4.07, 1.39], "Si75": [-4.05, 1.41, 4.22], "Ge69": [2.65, 5.37, 2.95]}}, "change of HSE06's formation energy in a cell of twice the area, eV": 0.25, "higher_forms_without_the_electronic_search": {"r²SCAN": [{"eV_higher": 0.4, "net_spin_moment_mu_B": 1, "new_bonds_angstrom": {"Si44–Si47": 2.34, "Si44–Si60": 2.33, "Si44–Si63": 2.34}, "broken_bonds_angstrom": {"Ge34–Si44": 3.75, "Ge35–Si44": 3.93, "Si44–Ge49": 3.71}}]}}, {"charge": "0", "formation_energy_eV": {"HSE06": 3.81, "HISS": 4.46, "r²SCAN": 3.63}, "in_HSE06": {"net_spin_moment_mu_B": 0, "atoms": [{"atom": "Si44", "bonds_angstrom": {"Ge34": 2.392, "Ge35": 2.395, "Ge49": 2.564}, "bond_angles_degrees": [95.3, 98.9, 103.8], "iao_charge": 0.07, "iao_charge_in_the_clean_stack": 0.07}, {"atom": "Si60", "bonds_angstrom": {"Ge67": 2.381, "Ge68": 2.388, "Ge51": 2.535}, "bond_angles_degrees": [100.9, 101.2, 103.9], "iao_charge": 0.03, "iao_charge_in_the_clean_stack": 0.07}, {"atom": "Si63", "bonds_angstrom": {"Si66": 2.355, "Ge71": 2.381, "Ge53": 2.521}, "bond_angles_degrees": [99.7, 102.8, 104.7], "iao_charge": 0.0, "iao_charge_in_the_clean_stack": 0.04}, {"atom": "Si47", "bonds_angstrom": {"Si36": 2.375, "Ge39": 2.405, "Ge55": 2.57}, "bond_angles_degrees": [96.1, 100.7, 107.9], "iao_charge": 0.04, "iao_charge_in_the_clean_stack": 0.05}], "distances_across_the_defect_angstrom": {"Si44–Si47": 2.82, "Si60–Si63": 3.03, "Si44–Si60": 3.49, "Si44–Si63": 3.53, "Si60–Si47": 3.58, "Si63–Si47": 3.66}, "largest_move_of_a_host_atom_angstrom": {"within 5 Å": 0.55, "beyond": 0.13}, "localised_orbitals": [{"eV": 0.31, "spin": "both", "filling": 0.0, "share_on_the_near_atoms": 0.6, "largest_shares": {"Si44": 0.17, "Si47": 0.16, "Ge49": 0.07, "Ge55": 0.06}}, {"eV": 0.71, "spin": "both", "filling": 0.0, "share_on_the_near_atoms": 0.62, "largest_shares": {"Si60": 0.18, "Si63": 0.17, "Ge51": 0.07, "Ge53": 0.06}}], "included_correction_for_periodic_images_eV": 0.0, "near_atoms_angstrom": {"Si44": [-1.0, -0.93, -1.43], "Si60": [-1.07, 1.07, 1.43], "Si47": [1.0, 1.07, -1.49], "Si63": [1.03, -1.11, 1.45], "Ge49": [-2.51, -2.49, -0.07], "Ge55": [2.55, 2.54, -0.06], "Ge53": [2.56, -2.55, 0.06], "Ge51": [-2.56, 2.59, 0.06], "Ge34": [-0.06, -2.66, -2.79], "Ge71": [2.65, -0.01, 2.81], "Ge68": [0.02, 2.66, 2.84], "Ge35": [-2.66, 0.06, -2.84], "Ge39": [2.75, 0.04, -2.78], "Ge67": [-2.66, 0.04, 2.87], "Si36": [-0.05, 2.71, -2.85], "Si66": [0.01, -2.67, 2.89], "Si58": [-1.31, -3.95, 1.39]}}, "change of HSE06's formation energy in a cell of twice the area, eV": 0.01}, {"charge": "−1", "formation_energy_eV": {"HSE06": 3.93, "HISS": 4.78, "r²SCAN": 3.57}, "in_HSE06": {"net_spin_moment_mu_B": 1, "atoms": [{"atom": "Si44", "bonds_angstrom": {"Ge34": 2.393, "Ge35": 2.398, "Ge49": 2.474}, "bond_angles_degrees": [96.6, 100.4, 100.7], "iao_charge": -0.04, "iao_charge_in_the_clean_stack": 0.07}, {"atom": "Si60", "bonds_angstrom": {"Ge67": 2.401, "Ge68": 2.403, "Ge51": 2.57}, "bond_angles_degrees": [98.5, 98.6, 102.1], "iao_charge": 0.07, "iao_charge_in_the_clean_stack": 0.07}, {"atom": "Si63", "bonds_angstrom": {"Si66": 2.369, "Ge71": 2.392, "Ge53": 2.549}, "bond_angles_degrees": [98.0, 100.9, 103.9], "iao_charge": 0.04, "iao_charge_in_the_clean_stack": 0.04}, {"atom": "Si47", "bonds_angstrom": {"Si36": 2.377, "Ge39": 2.41, "Ge55": 2.487}, "bond_angles_degrees": [97.1, 102.1, 104.4], "iao_charge": -0.07, "iao_charge_in_the_clean_stack": 0.05}], "distances_across_the_defect_angstrom": {"Si60–Si63": 2.83, "Si44–Si47": 3.06, "Si44–Si60": 3.38, "Si60–Si47": 3.44, "Si44–Si63": 3.44, "Si63–Si47": 3.55}, "largest_move_of_a_host_atom_angstrom": {"within 5 Å": 0.49, "beyond": 0.1}, "hirshfeld_spins": {"Si44": 0.21, "Si47": 0.2, "Ge49": 0.07, "Ge55": 0.06}, "hyperfine_couplings_MHz": [{"atom": "Si44", "isotope": "Si-29", "isotropic": -510.6, "principal_values": [-550.6, -493.9, -487.3]}, {"atom": "Si47", "isotope": "Si-29", "isotropic": -433.0, "principal_values": [-470.4, -417.1, -411.5]}, {"atom": "Si41", "isotope": "Si-29", "isotropic": -91.9, "principal_values": [-101.8, -87.9, -85.9]}, {"atom": "Si46", "isotope": "Si-29", "isotropic": -74.9, "principal_values": [-83.0, -71.9, -69.9]}], "localised_orbitals": [{"eV": -0.49, "spin": "up", "filling": 1.0, "share_on_the_near_atoms": 0.44, "largest_shares": {"Si47": 0.06, "Si44": 0.06, "Si60": 0.05, "Si63": 0.04}}, {"eV": -0.38, "spin": "down", "filling": 1.0, "share_on_the_near_atoms": 0.52, "largest_shares": {"Si47": 0.09, "Si44": 0.08, "Si60": 0.05, "Si63": 0.05}}, {"eV": -0.05, "spin": "up", "filling": 1.0, "share_on_the_near_atoms": 0.6, "largest_shares": {"Si44": 0.17, "Si47": 0.16, "Ge49": 0.06, "Ge55": 0.06}}, {"eV": 0.67, "spin": "down", "filling": 0.0, "share_on_the_near_atoms": 0.62, "largest_shares": {"Si44": 0.18, "Si47": 0.16, "Ge49": 0.06, "Ge55": 0.06}}, {"eV": 1.0, "spin": "up", "filling": 0.0, "share_on_the_near_atoms": 0.61, "largest_shares": {"Si60": 0.17, "Si63": 0.16, "Ge51": 0.07, "Ge53": 0.06}}, {"eV": 1.02, "spin": "down", "filling": 0.0, "share_on_the_near_atoms": 0.6, "largest_shares": {"Si60": 0.17, "Si63": 0.16, "Ge51": 0.07, "Ge53": 0.06}}], "included_correction_for_periodic_images_eV": -0.07, "near_atoms_angstrom": {"Si60": [-0.99, 1.0, 1.38], "Si44": [-1.09, -1.02, -1.32], "Si63": [0.98, -1.05, 1.43], "Si47": [1.07, 1.15, -1.37], "Ge53": [2.53, -2.52, 0.04], "Ge51": [-2.53, 2.55, 0.04], "Ge49": [-2.59, -2.56, -0.09], "Ge55": [2.61, 2.6, -0.08], "Ge71": [2.64, 0.0, 2.79], "Ge34": [-0.12, -2.67, -2.76], "Ge68": [0.03, 2.64, 2.81], "Ge67": [-2.64, 0.03, 2.84], "Ge35": [-2.66, 0.01, -2.81], "Ge39": [2.74, 0.09, -2.75], "Si36": [0.01, 2.71, -2.82], "Si66": [0.0, -2.65, 2.86], "Si58": [-1.33, -3.96, 1.38]}}, "change of HSE06's formation energy in a cell of twice the area, eV": 0.17}, {"charge": "−2", "formation_energy_eV": {"HSE06": 3.36, "HISS": 4.54, "r²SCAN": 2.78}, "in_HSE06": {"net_spin_moment_mu_B": 0, "atoms": [{"atom": "Si44", "bonds_angstrom": {"Si60": 2.344, "Ge34": 2.361, "Ge49": 2.37, "Ge35": 2.382}, "bond_angles_degrees": [106.2, 106.6, 108.5, 111.2, 111.3, 112.9], "iao_charge": 0.06, "iao_charge_in_the_clean_stack": 0.07}, {"atom": "Si60", "bonds_angstrom": {"Si44": 2.344, "Si47": 2.365, "Si63": 2.368, "Ge68": 2.403}, "bond_angles_degrees": [104.8, 105.4, 108.9, 111.2, 111.3, 115.0], "iao_charge": 0.01, "iao_charge_in_the_clean_stack": 0.07}, {"atom": "Si63", "bonds_angstrom": {"Si66": 2.363, "Si60": 2.368, "Ge53": 2.385, "Ge71": 2.396}, "bond_angles_degrees": [105.5, 109.1, 109.2, 109.6, 110.6, 112.7], "iao_charge": 0.04, "iao_charge_in_the_clean_stack": 0.04}, {"atom": "Si47", "bonds_angstrom": {"Si60": 2.365, "Si36": 2.371, "Ge39": 2.403, "Ge55": 2.422}, "bond_angles_degrees": [104.5, 106.5, 108.2, 109.6, 111.8, 116.3], "iao_charge": 0.02, "iao_charge_in_the_clean_stack": 0.05}, {"atom": "Ge50", "bonds_angstrom": {"Ge45": 2.407, "Si42": 2.418, "Si58": 2.502}, "bond_angles_degrees": [98.2, 100.6, 101.2], "iao_charge": -0.11, "iao_charge_in_the_clean_stack": -0.05}, {"atom": "Ge61", "bonds_angstrom": {"Si74": 2.46, "Ge79": 2.5, "Ge68": 2.566}, "bond_angles_degrees": [91.4, 97.4, 97.7], "iao_charge": -0.14, "iao_charge_in_the_clean_stack": 0.0}, {"atom": "Ge51", "bonds_angstrom": {"Si57": 2.386, "Si42": 2.396, "Ge43": 2.411, "Ge68": 2.449}, "bond_angles_degrees": [105.1, 106.6, 109.1, 110.5, 112.2, 113.5], "iao_charge": -0.06, "iao_charge_in_the_clean_stack": -0.07}, {"atom": "Ge55", "bonds_angstrom": {"Si47": 2.422, "Si46": 2.46, "Si64": 2.513}, "bond_angles_degrees": [99.1, 100.6, 104.2], "iao_charge": -0.01, "iao_charge_in_the_clean_stack": -0.07}], "distances_across_the_defect_angstrom": {"Si44–Si60": 2.34, "Si60–Si47": 2.37, "Si60–Si63": 2.37, "Si44–Si47": 3.83, "Si44–Si63": 3.89, "Si63–Si47": 3.91}, "new_bonds_angstrom": {"Si44–Si60": 2.34, "Si47–Si60": 2.37, "Ge51–Ge68": 2.45, "Si60–Si63": 2.37, "Ge61–Si74": 2.46, "Ge61–Ge79": 2.5, "Ge67–Ge68": 2.44}, "broken_bonds_angstrom": {"Ge50–Ge61": 3.27, "Ge51–Si60": 3.83, "Ge55–Ge61": 2.95, "Si60–Ge67": 3.86, "Ge61–Ge69": 2.91, "Ge68–Si74": 3.6, "Ge68–Ge79": 3.81}, "largest_move_of_a_host_atom_angstrom": {"within 5 Å": 2.34, "beyond": 0.42}, "included_correction_for_periodic_images_eV": -0.35, "near_atoms_angstrom": {"Si60": [-0.03, 0.0, 0.01], "Si47": [1.29, 1.41, -1.35], "Si44": [-1.41, -1.31, -1.36], "Si63": [1.33, -1.35, 1.41], "Ge68": [-1.19, 1.48, 1.5], "Ge55": [2.33, 2.95, 0.2], "Ge49": [-2.69, -2.75, 0.02], "Ge53": [2.72, -2.73, 0.04], "Ge51": [-2.68, 2.77, 0.03], "Ge39": [2.77, 0.09, -2.7], "Ge34": [-0.13, -2.72, -2.77], "Ge67": [-2.67, 0.07, 2.83], "Ge71": [2.69, 0.01, 2.83], "Ge35": [-2.75, 0.04, -2.79], "Si36": [-0.05, 2.73, -2.8], "Si66": [0.06, -2.71, 2.86], "Ge61": [0.56, 3.03, 2.55], "Si64": [3.95, 1.52, 1.48], "Si58": [-1.18, -4.11, 1.38], "Ge45": [1.29, -4.08, -1.38], "Si42": [-1.27, 4.13, -1.35], "Ge43": [-4.11, 1.39, -1.33], "Ge79": [1.39, 1.44, 4.3], "Ge50": [0.31, 5.21, 0.12], "Si46": [3.92, 4.09, -1.3], "Si74": [-1.15, 4.14, 3.92], "Si57": [-4.16, 4.07, 1.38]}}, "change of HSE06's formation energy in a cell of twice the area, eV": 0.14, "higher_forms_without_the_electronic_search": {"r²SCAN": [{"eV_higher": 0.41, "net_spin_moment_mu_B": 0, "new_bonds_angstrom": {"Si44–Si60": 2.36, "Si47–Si60": 2.36, "Si60–Si63": 2.44}, "broken_bonds_angstrom": {"Ge51–Si60": 3.23, "Si60–Ge67": 3.46, "Si60–Ge68": 3.29}}]}}], "HSE06's levels beyond that range, without the electronic search, eV": {"+2/+1": -0.52}, "charges_tried_and_not_held": {"r²SCAN": {"+4": "a hole lay in the stack's own filled states, wholly or in part", "+3": "a hole lay in the stack's own filled states, wholly or in part", "+2": "a hole lay in the stack's own filled states, wholly or in part", "−3": "the charge or a change of bonds went elsewhere in the stack", "−4": "the charge or a change of bonds went elsewhere in the stack"}}, "agreement_of_the_functionals": {"formation_energies_of_one_sign": "4 of 4"}, "run_times": ["r²SCAN relaxation in our DFT code, 14 runs (288 to 289 atoms): 192 to 3,363 s each on 16 vCPUs (AMD EPYC, Intel Xeon).", "search of the defect's forms with the learned potential PET-MAD, 2 runs (288 atoms): 365 to 476 s each on 16 vCPUs (AMD EPYC).", "r²SCAN single point with a search for lower states in our DFT code (289 atoms): 392 s on 32 vCPUs (Intel Xeon).", "r²SCAN rough single points on the proposed forms in our DFT code, 2 runs (288 atoms): 625 to 1,182 s each on 16 vCPUs (Intel Xeon).", "r²SCAN relaxation in our DFT code, 16 runs (288 atoms): 284 to 5,022 s each on 32 vCPUs (AMD EPYC, AMD EPYC 9755, Intel Xeon).", "r²SCAN relaxation in our DFT code, 24 runs (288 to 289 atoms): 17 to 61 s each on one H100.", "relaxations with a learned potential, and not DFT, 8 runs (288 atoms): 4 to 11 s each on one shared H100.", "r²SCAN single point with a search for lower states in our DFT code, 6 runs (288 atoms): 22 to 111 s each on one H100.", "HSE06 relaxation in our DFT code, 2 runs (289 to 578 atoms): 46 to 80 s each on one H200.", "HSE06 single point with a search for lower states in our DFT code (289 atoms): 80 s on one H200.", "HSE06 relaxation in our DFT code, 10 runs (288 to 577 atoms): 33 to 217 s each on one H100.", "HSE06 single point with a search for lower states in our DFT code, 8 runs (288 atoms): 80 to 363 s each on one H100.", "HISS single point with a search for lower states in our DFT code, 4 runs (288 atoms): 96 to 128 s each on one H100.", "HISS single point with a search for lower states in our DFT code (289 atoms): 98 s on one H200.", "TASK single point with a search for lower states in our DFT code, 4 runs (288 atoms): 32 to 43 s each on one H100.", "TASK single point with a search for lower states in our DFT code (289 atoms): 223 s on 32 vCPUs (AMD EPYC)."]}